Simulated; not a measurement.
{"formula": "PuNi2GeH", "space_group": "Cmcm", "property": "relaxed structure and formation energy", "method": {"name": "r²SCAN", "program": "dft", "known_error": "On compounds of Pa to Cm in our tests, with or without rVV10, it missed over 50 measured formation enthalpies by 0.07 to 0.08 eV per atom and 147 volumes by 2.2% on average."}, "notes": ["A learned potential took the relaxation's first steps, and DFT finished it. No distortion of lower symmetry was looked for, except any that an order of spins or orbitals brings, so the crystal may be unstable against one.", "The values with spin–orbit coupling rest on a further run, with no atom moved and the spins started along c. All the others leave it out. With Pa to Cm we haven't tested the coupling's effect on the formation energy against measurement, and it can differ much between functionals and between programs.", "The hull is built from a list of measured and predicted phases of these elements, in the same method. Most of those were relaxed by a learned potential and then loosely by DFT, which in a few left the potential's cell as it was.", "In our tests the cohesive energies of 22 transition metals missed by 0.4 eV per atom on average, and a compound carries its elements' errors in proportion.", "In our tests the cohesive energies of Th to Cm missed by up to 1 eV per atom.", "The density takes Pu's mass number as 244.", "The states at the Fermi level are averaged over about 0.1 eV.", "The formation energy leaves out zero-point energy, which matters with so much hydrogen.", "Our list of phases has no other structure of this formula, so none was compared.", "A partly filled 5f shell has several states in r²SCAN, and a calculation can end in one that is up to 0.1 eV per atom above the lowest, with another gap and another ranking of the magnetic orders. In our tests, r²SCAN's volumes for metals with moments on plutonium ran from 6% too small to 10% too large.", "The moments on plutonium are the spins alone, without the orbital moment, which opposes the spin and is usually as large or larger. The real moments on plutonium, and their order, may be quite different, and in many such metals they vanish. With five 5f electrons plutonium's real moment is about 1 μB at most, and with six it is zero, so a larger spin here doesn't mean a larger real moment.", "Plutonium has no stable isotope, so this crystal is radioactive.", "DFT can miss strong correlation in the 5f bands of plutonium, so the real states at the Fermi level may be quite different.", "r²SCAN can give a metal moments that are too large, or that the real one lacks, and can choose the wrong order."], "caution": "Some of these results are doubtful; see the notes after them.", "values": {"formation_energy_eV_per_atom": -0.491, "energy_above_hull_meV_per_atom": 11, "cohesive_energy_eV_per_atom": 4.24, "band_gap_eV": 0.0, "states_at_fermi_level_per_eV_per_atom": 0.56, "unenhanced_sommerfeld_coefficient_mJ_per_K2_per_mol_of_atoms": 1.31, "density_g_per_cm3": 10.79, "volume_Å3_per_atom": 13.39, "magnetic_order": "antiferromagnetic", "kind_of_order_is_decided_in_this_method": false, "net_moment_μB_per_formula_unit": 0.0, "formation_energy_with_spin_orbit_eV_per_atom": -0.487, "band_gap_with_spin_orbit_eV": 0.0, "states_at_fermi_level_with_spin_orbit_per_eV_per_atom": 0.71, "dimensions_of_bonding": 3, "is_polar": false, "nearest_neighbours_Å": {"Ni–H": 1.72, "Ni–Ge": 2.39, "Pu–H": 2.66}, "neighbours": {"Pu": "4 H at 2.66 Å, 3 Ge (1 at 2.94 and 2 at 2.98 Å), 10 Ni (4 at 2.97, 2 at 3.06 and 4 at 3.36 Å) and 2 Pu at 3.61 Å", "Ni": "1 H at 1.72 Å, 3 Ge (1 at 2.39 and 2 at 2.40 Å), 3 Ni (1 at 2.57 and 2 at 2.77 Å) and 3 Pu (2 at 2.97 and 1 at 3.06 Å)", "Ge": "6 Ni (2 at 2.39 and 4 at 2.40 Å) and 3 Pu (1 at 2.94 and 2 at 2.98 Å)", "H": "2 Ni at 1.72 Å (180° apart) and 4 Pu at 2.66 Å [HNi₂Pu₄ octahedron, angles 82 to 98°]"}, "shortest_distances_of_other_pairs_Å": {"Ge–Ge": 3.91}, "lowest_mixture_of_other_formulas": [{"formula": "PuNi3Ge2", "space_group": "C2/m", "share_of_atoms": 0.6, "formation_energy_eV_per_atom": -0.508, "structure_is_from": "Alexandria"}, {"formula": "PuH3", "space_group": "P6_3/mmc", "share_of_atoms": 0.16, "formation_energy_eV_per_atom": -0.592, "structure_is_from": "the Materials Project"}, {"formula": "PuH2", "space_group": "Fm-3m", "share_of_atoms": 0.12, "formation_energy_eV_per_atom": -0.638, "structure_is_from": "the Materials Project"}, {"formula": "PuNi5", "space_group": "P6/mmm", "share_of_atoms": 0.12, "formation_energy_eV_per_atom": -0.219}], "energy_above_that_mixture_meV_per_atom": 11}, "structure": {"cell": {"a": 3.913, "b": 10.373, "c": 6.6}, "sites": [["Pu", "4c", 0, 0.4298, 0.25], ["Ni", "8f", 0, 0.1625, 0.0553], ["Ge", "4c", 0, 0.7135, 0.25], ["H", "4a", 0, 0, 0]], "relaxed_in": "r²SCAN", "before_relaxation": {"source": "a calculated one from the Alexandria database", "space_group": "Cmcm", "cell": {"a": 3.847, "b": 10.469, "c": 6.716}, "sites": [["Pu", "4c", 0, 0.4424, 0.25], ["Ni", "8f", 0, 0.1621, 0.0579], ["Ge", "4c", 0, 0.7232, 0.25], ["H", "4a", 0, 0, 0]]}}, "notes_on_the_results": {"notes": ["Through its 4 H, Pu shares edges with 4 Pu, and corners with 4 Pu (Pu–H–Pu 180°). That count leaves out Ni and Ge.", "The formation energy is relative to distorted δ-Pu (not its usual form, antiferromagnetic in r²SCAN, unlike the real metal), ferromagnetic fcc Ni, diamond Ge and H₂ molecules.", "The magnetic order is undecided, since the lowest states are too close to rank with confidence.", "In its magnetic order, a distortion strains the crystal by up to 0.3%, which is averaged out in the structure that is given."]}, "run_times": {"relaxation_and_ground_state": ["The learned potential PET-OMat, first guess at the structure, which DFT may not use (10 atoms): 10 s on 4 vCPUs (AMD EPYC).", "r²SCAN single point, 6 runs (10 atoms, spin-polarised): from 53 s (72 k-points) to 2.1 min (240 k-points, light settings) on 4 vCPUs (Intel Xeon), summing to 9.0 min.", "r²SCAN single point, 13 runs (spin-polarised): from 30 s (20 atoms, 144 k-points, light settings) to 29 min (20 atoms, 405 k-points) on 16 vCPUs (Intel Xeon), summing to 52 min.", "r²SCAN single point (20 atoms, 450 k-points, spin-polarised): 11 min on 32 vCPUs (Intel Xeon).", "r²SCAN relaxation, 4 runs (spin-polarised): from 2.9 min (10 atoms, 300 k-points, 10 steps) to 21 min (20 atoms, 160 k-points, 12 steps) on 16 vCPUs (Intel Xeon), summing to 44 min.", "r²SCAN relaxation (20 atoms, 180 k-points, spin-polarised, 8 steps): 17 min on 32 vCPUs (Intel Xeon).", "r²SCAN single point with band energies (20 atoms, 405 k-points, bands at 270 k-points, spin-polarised): 5.9 min on 16 vCPUs (Intel Xeon).", "r²SCAN single point with density of states (20 atoms, 96 k-points, 768-point k-mesh for the density of states, spin-polarised): 45 s on 16 vCPUs (AMD EPYC).", "r²SCAN+SOC single point with density of states (20 atoms, 96 k-points, 768-point k-mesh for the density of states): 31 min on 16 vCPUs (Intel Xeon).", "Together these used 51 vCPU-hours."]}}